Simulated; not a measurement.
{"formula": "Ga4SnS7", "space_group": "Pc", "property": "relaxed structure and ground state", "method": {"name": "PBEsol", "program": "VASP 6.6.1", "in_general": "The crystal is relaxed with density functional theory in VASP, a plane-wave PAW code, using PBEsol, a GGA functional, with spin. DFT starts from a learned potential's guess (PET-MAD or PET-OMat) where that lies near the starting structure, and from the starting structure too where the guess goes far. A few collinear magnetic orders are tried wherever a moment survives, and the relaxation keeps the starting symmetry unless such an order lowers it. All this is at 0 K, for perfectly ordered crystals, without zero-point energy, spin–orbit coupling, a Hubbard U or long-range dispersion forces. VASP gives the energies, forces and stresses, and our own optimiser moves the atoms and the cell, with the stress corrected for the finite cutoff."}, "structure": {"cell": {"a": 7.239, "b": 6.356, "c": 12.414, "beta": 106.67}, "sites": [["Ga", "2a", 0, 0.0614, 0], ["Ga", "2a", 0.251, 0.4245, 0.5074], ["Ga", "2a", 0.3729, 0.2469, 0.242], ["Ga", "2a", 0.505, 0.0727, 0.0019], ["Sn", "2a", 0.8459, 0.3737, 0.1965], ["S", "2a", 0.0915, 0.0633, 0.1931], ["S", "2a", 0.2142, 0.2432, 0.9253], ["S", "2a", 0.3767, 0.4157, 0.6934], ["S", "2a", 0.4848, 0.2664, 0.4375], ["S", "2a", 0.6078, 0.0561, 0.1948], ["S", "2a", 0.7319, 0.2667, 0.9557], ["S", "2a", 0.9586, 0.2732, 0.4352]], "relaxed_in": "PBEsol", "starting_structure": "a measured one from the Crystallography Open Database", "before_relaxation": {"space_group": "Pc", "cell": {"a": 7.269, "b": 6.361, "c": 12.408, "beta": 106.56}, "sites": [["Ga", "2a", 0, 0.0627, 0], ["Ga", "2a", 0.2514, 0.4225, 0.5097], ["Ga", "2a", 0.3738, 0.2488, 0.2437], ["Ga", "2a", 0.5075, 0.0757, 0.0021], ["Sn", "2a", 0.8498, 0.3801, 0.1976], ["S", "2a", 0.0915, 0.0692, 0.1931], ["S", "2a", 0.2169, 0.2449, 0.9285], ["S", "2a", 0.368, 0.4135, 0.6951], ["S", "2a", 0.4828, 0.2634, 0.4391], ["S", "2a", 0.6094, 0.0647, 0.1948], ["S", "2a", 0.7327, 0.2652, 0.9536], ["S", "2a", 0.9613, 0.2716, 0.4375]]}}, "values": {"volume_Å3_per_atom": 22.8, "density_g_per_cm3": 3.78, "formation_energy_eV_per_atom": -0.657, "band_gap_eV": 2.25, "least_direct_gap_eV": 2.49, "magnetic_order": "none"}, "measured": ["Measured at an unlisted temperature: a = 7.269 Å, b = 6.361 Å, c = 12.408 Å and β = 106.56° (Luo et al., Chemistry of Materials, 2014; COD 4001920). The relaxed volume is 0.5% smaller. In the measured cell, the relaxed fractional coordinates put every atom within 0.08 Å of its measured place."], "notes_on_the_results": {"notes": ["Relaxed Ga₄SnS₇: space group Pc, 24 atoms in the primitive cell, 22.80 Å³ per atom, 3.78 g/cm³", "Neighbours: Ga1, Ga2, Ga3 and Ga4 have 4 S at 2.23 to 2.34 Å [GaS₄ tetrahedron, angles 102 to 120°]. Sn has 4 S at 2.65 to 2.94 Å [SnS₄, all to one side, with angles of 79 to 154°]. S1, S5, S6 and S7 have 2 Ga at 2.26 to 2.30 Å (102 to 105° apart) and 1 Sn at 2.65 to 2.94 Å. S2 and S4 have 3 Ga at 2.29 to 2.34 Å. S3 has 2 Ga at 2.23 Å (103° apart). The shortest Ga–Ga distance is 3.49 Å and Ga–Sn 3.49 Å.", "Formation energy: −0.657 eV per atom, from α-Ga (space group Cmce), white Sn (space group I4_1/amd; PBEsol puts this form 30 meV per atom lower than grey Sn) and orthorhombic S₈ (space group Fddd).", "Magnetism: no moments survive from a start with parallel spins.", "Band gap (PBEsol): 2.25 eV, indirect, from the zone-boundary point k = (0.5, 0, 0) to Γ. The least direct gap is 2.49 eV, at Γ. Here k is in the reciprocal axes of the conventional cell."]}, "run_times": {"this_calculation": ["The learned potential PET-MAD, first guess at the structure, which DFT may not use (24 atoms): 11 s on 4 vCPUs (AMD EPYC).", "VASP, PBEsol single point, 2 runs (24 atoms): 77 s (36 k-points) and 1.8 min (12 k-points, spin-polarised, light settings) on 32 vCPUs (Intel Xeon).", "The learned potential PET-OMat, finite-difference Hessian to precondition DFT's relaxation (24 atoms): 11 s on 4 vCPUs (AMD EPYC).", "VASP, PBEsol relaxation (24 atoms, 12 k-points, 4 steps): 2.4 min on 32 vCPUs (AMD EPYC).", "VASP, PBEsol single point with band energies (24 atoms, 24 k-points, bands at 90 k-points): 4.8 min on 32 vCPUs (AMD EPYC).", "Together these used 5.5 vCPU-hours."]}}